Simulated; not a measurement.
{"formula": "Ag2ZnPdF6", "space_group": "P2_1/c", "property": "band gap under pressure", "method": {"name": "r²SCAN, from cells of slightly less and more volume with the shape and atoms relaxed, at 0 K", "program": "dft", "known_error": "In our tests of r²SCAN on nine mostly stiff crystals without moments, the gap's dE/d ln V was on average 1.0 eV from the measured one and its dE/dP 7 meV per GPa, though a soft crystal's error per GPa can be many times that."}, "notes": ["The remaining notes are on the crystal's structure and ground state.", "r²SCAN puts Cu's and Ag's filled d levels too high, so such a compound's gap is typically 1 to 2 eV too narrow, and can close."], "caution": "Some of these results are doubtful; see the notes after them.", "structure": {"cell": {"a": 4.825, "b": 5.543, "c": 10.47, "beta": 106.77}, "sites": [["Ag", "4e", 0.231, 0.0365, 0.7203], ["Zn", "2a", 0, 0, 0], ["Pd", "2d", 0.5, 0, 0.5], ["F", "4e", 0.1675, 0.2128, 0.419], ["F", "4e", 0.2408, 0.7322, 0.4194], ["F", "4e", 0.2797, 0.0247, 0.1732]], "relaxed_in": "r²SCAN", "starting_structure": "a calculated one from the Alexandria database"}, "values": {"gap_slope_with_pressure_meV_per_GPa": -28.9, "gap_slope_with_log_volume_eV": 1.8, "least_direct_gap_slope_with_log_volume_eV": null, "hydrostatic_bulk_modulus_GPa": 62.3}, "ground_state": {"method": "r²SCAN", "program": "dft", "energy_above_hull_meV_per_atom": 16, "band_gap_eV": 1.54, "magnetic_order": "none"}, "notes_on_the_results": {"notes": ["With 2% less and more volume (steps of 0.02 in ln V), and the shape and atoms relaxed, the pressure changes by +1.33 and −1.16 GPa, which is a bulk modulus of 62.3 GPa. Each 1% of volume changes a by 0.39%, b by 0.24% and c by 0.52%, and the angles too.", "The r²SCAN gap changes by −32 meV when squeezed and by +40 meV when stretched, so dE/d ln V is 1.80 eV and dE/dP is −28.9 meV per GPa.", "The least direct gap changes by −28 meV when squeezed and by +37 meV when stretched. Those make no single slope. The squeezed side alone gives a dE/d ln V of 1.39 eV and the stretched side 1.84, and neither counts as a result."]}, "run_times": {"this_property": ["r²SCAN relaxation in a fixed cell, 9 runs (20 atoms, 144 k-points): from 16 s to 38 s (both of those: 5 steps) on 16 vCPUs, summing to 4.3 min.", "r²SCAN single point with band energies, 3 runs (20 atoms, bands at 61 k-points): from 13 s (36 k-points) to 15 s (40 k-points) on 16 vCPUs, summing to 42 s.", "Together these used 80 vCPU-minutes."]}}